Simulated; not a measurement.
{"molecule": "Ir(CO)(NH3)", "what": "The cross section and rate for the ionisation of ammine(carbonyl)iridium by electrons, with its polarisability, in the gas", "formula": "CH3IrNO", "ligands": {"CO": "carbonyl", "NH3": "ammine"}, "about": "Each species is calculated as one molecule in vacuum, in its lowest form found. Molecules are chosen to fill series, and some have never been made.", "series": ["The ions of M(CO)(NH3), in the gas", "The ions of Ir(CO)L (L neutral), in the gas"], "method": {"structure": "The lowest form found of the neutral, a doublet, from starts that the learned potential OrbMol-v2 proposed. It was relaxed in ωB97X-D3(BJ), in PySCF.", "cross_section": "The binary-encounter-Bethe (BEB) model of Kim and Rudd (Phys. Rev. A 50, 3954), a formula with no fitted constant, on the binding and kinetic energies of Hartree–Fock orbitals from PySCF 2.15.1. Those are in def2-TZVP. The level with the largest share (100%) of the orbital that ωB97X-D3(BJ)'s ion lacks is moved to ωB97M-V's vertical ionisation energy, as is any that lies above that, and the others keep Hartree–Fock's energies, which are often too deep. The rates depend strongly on those levels, so they're rougher than the peak. It's the total over all the ions that a collision gives, but leaves out excitation followed by autoionisation. Orbitals of like energies are listed together. Atoms beyond Ne have that basis uncontracted, and SBKJC core potentials, after Huo and Kim (Chem. Phys. Lett. 319, 576). Ionisation from those cores is left out.", "on_G₀W₀'s_levels": "The same sum, on ωB97X-D3(BJ)'s orbitals in that basis, with their binding energies from PySCF's G₀W₀ (density-fitted, by analytic continuation), and with no level moved. Each estimates a band of the photoelectron spectrum, without spin–orbit coupling, though beyond about 20 eV a real band often breaks up into satellites. Levels that DFT puts deeper than 40 eV only keep DFT's energies, and are marked so. A level's make-up is Löwdin's, in the free atoms' orbitals. Each spin has levels of its own, which only roughly stand for the ion's multiplets.", "dipole_and_polarisability": "ωB97M-V without its VV10 term, in PySCF, with all electrons in x2c-TZVPPall and diffuse functions. The polarisability is the electronic part alone, from the dipole in small static fields."}, "checks_against_measurements": ["On 1 measured peak cross section of a transition metal's compound, BEB on Hartree–Fock's levels is off by 0.30 Å² (2.0%), but that is too few to judge. BEB on G₀W₀'s levels is off by 9.7%.", "The rates, and the cross sections away from the peak, aren't checked.", "On 23 measured first photoelectron bands of transition metals' compounds (mostly closed shells), G₀W₀ is off by a mean of 0.25 eV (2.6%) and at most 0.7 eV, which passes the limit of 5% that was set beforehand. Their deeper levels aren't checked.", "On 16 measured polarisabilities (of hydrides, halides, three metallocenes and OsO4), ωB97M-V is off by a mean of 0.31 Å³ (3.6%), which passes the limit of 6% that was set beforehand, as do its trends. It had no case like this one, so this counts as unchecked."], "vertical_ionisation_energy_eV": {"ωB97M-V": 7.45, "PBE0-D3(BJ)": 7.49, "r²SCAN-D4": 7.59, "B2GP-PLYP-D3(BJ)": 7.72, "CCSD(T)": 7.67}, "Hartree–Fock_orbitals_[binding_eV,kinetic_eV,electrons]": [[6.8, 28.9, 1, "moved to the ionisation energy"], [8.3, 33.7, 1], [9.1, 54.1, 2], [9.3, 56.9, 1], [9.9, 57.8, 1], [10.2, 57.3, 2], [10.9, 58.9, 1], [14.8, 47.0, 2], [16.0, 50.9, 2], [16.3, 52.2, 2], [17.8, 52.3, 2], [19.6, 36.3, 4], [20.9, 64.4, 2], [33.6, 49.5, 2], [39.4, 77.0, 2], [63.0, 60.4, 2], [65.2, 59.6, 2], [66.1, 59.8, 2], [112.1, 45.6, 2], [308.5, 436.2, 2], [425.5, 601.9, 2], [560.5, 794.4, 2]], "BEB_cross_section_Å²": {"8 eV": 0.0766, "10 eV": 0.688, "12 eV": 1.78, "15 eV": 3.29, "20 eV": 5.63, "30 eV": 9.17, "50 eV": 12.0, "70 eV": 12.6, "100 eV": 12.4, "200 eV": 10.0, "500 eV": 6.03, "1000 eV": 3.69}, "its_peak": {"eV": 76, "Å²": 12.7}, "BEB_rate_coefficient_for_Maxwellian_electrons_m³_per_s": {"kT = 2 eV": {"value": 8.8e-16, "with_the_methods'_highest_and_lowest_ionisation_energies": [8.2e-16, 8.8e-16]}, "kT = 3 eV": {"value": 5e-15, "with_the_methods'_highest_and_lowest_ionisation_energies": [4.8e-15, 5e-15]}, "kT = 5 eV": {"value": 2.4e-14, "with_the_methods'_highest_and_lowest_ionisation_energies": [2.3e-14, 2.4e-14]}, "kT = 10 eV": {"value": 1e-13, "with_the_methods'_highest_and_lowest_ionisation_energies": [9.9e-14, 1e-13]}}, "on_G₀W₀'s_levels": {"G₀W₀_levels_[binding_eV,kinetic_eV,electrons,make-up]": [[7.2, 31.9, 1, "51% Ir 6s, 45% Ir 5d"], [7.6, 56.0, 1, "100% Ir 5d"], [8.0, 33.5, 1, "50% Ir 6s, 45% Ir 5d"], [8.1, 56.5, 1, "100% Ir 5d"], [8.2, 55.9, 2, "80% Ir 5d"], [8.7, 57.1, 3, "88% Ir 5d"], [13.3, 49.3, 2, "60% N 2p"], [14.5, 51.7, 4, "62% O 2p, 31% C 2p"], [15.7, 55.9, 2, "36% O 2p, 22% N 2p"], [18.0, 60.4, 2, "29% O 2p, 28% C 2s"], [18.6, 37.3, 4, "66% N 2p, 30% H 1s"], [29.8, 50.4, 2, "61% N 2s, 34% H 1s"], [33.2, 78.1, 2, "58% O 2s"], [57.5, 60.6, 3, "99% Ir 5p", "DFT's"], [58.4, 60.4, 3, "99% Ir 5p", "DFT's"], [101.1, 46.7, 2, "98% Ir 5s", "DFT's"], [281.7, 435.4, 2, "99% C 1s", "DFT's"], [394.3, 601.4, 2, "100% N 1s", "DFT's"], [523.7, 793.7, 2, "100% O 1s", "DFT's"]], "BEB_cross_section_Å²": {"8 eV": 0.157, "10 eV": 1.49, "12 eV": 2.93, "15 eV": 4.81, "20 eV": 7.74, "30 eV": 11.7, "50 eV": 14.7, "70 eV": 15.2, "100 eV": 14.7, "200 eV": 11.8, "500 eV": 6.98, "1000 eV": 4.25}, "its_peak": {"eV": 71, "Å²": 15.2}, "BEB_rate_coefficient_for_Maxwellian_electrons_m³_per_s": {"kT = 2 eV": 1.5e-15, "kT = 3 eV": 7.9e-15, "kT = 5 eV": 3.5e-14, "kT = 10 eV": 1.3e-13}, "agreement": "Its first level, at 7.16 eV, is 5% below ωB97M-V's vertical ionisation energy without its spin–orbit shift. Its peak is 20% above that on Hartree–Fock's levels, and its rate at kT = 3 eV is 58% above theirs."}, "in_ωB97M-V": {"dipole_moment_D": 6.86, "mean_polarisability_Å³": 10.8}, "atoms_in_ωB97X-D3(BJ)_Å": "Ir 0.000 0.000 0.000; C 0.298 -0.850 -1.579; O 0.489 -1.387 -2.578; N -0.336 1.015 1.871; H 0.103 1.931 1.872; H 0.048 0.483 2.647; H -1.329 1.143 2.041", "run_times": ["ωB97X-D3(BJ) relaxations of a neutral species, with its vibrations, and its single points in four functionals and with spin–orbit coupling, and its ions at that structure, its Hartree–Fock orbitals and its dipole in small fields, in PySCF (7 atoms): 1,217 s on 4 vCPUs (AMD EPYC).", "ωB97X-D3(BJ) single points of a neutral and its cation, with the neutral's Hartree–Fock orbitals and G0W0 levels, in PySCF (7 atoms): 63 s on 4 vCPUs (AMD EPYC)."]}